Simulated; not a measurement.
{"material": "amorphous Be₀.₇Ga₀.₃O₁.₁₅ on GaN", "family": "amorphous insulators on GaN and silicon carbide", "design": {"channel": "GaN", "host": "Be", "guest": "Ga", "share": 0.3, "nitrogen": 0}, "what": "one cell of amorphous Be₀.₇Ga₀.₃O₁.₁₅", "formula": "Be46Ga20O76", "method": "Quenched from the melt with the learned potential PET-MAD, which also gave the vibrations, and relaxed with its cell in r²SCAN (our DFT code). The gap with vibrations is from one snapshot, so its difference from the gap at rest is noisy. A gap is at Γ. It passes over one filled level for every 20 anions, and up to as many empty ones that are spread over fewer than ten atoms. The optical permittivity is from r²SCAN in VASP.", "check_against_measurements": {"summary": "Barriers for holes were compared with 18 photoemission values from three groups, mostly of simple oxides on GaN. A change of insulator within one group's values was 0.63 eV off, against 1.03 eV for predicting no change, but among the metal oxides alone it was hardly better than predicting no change. Barriers for electrons failed the same check (1.6 eV off, no better than no change), and oxynitrides, the interface's own dipole and the other properties are unchecked.", "properties": {"barrier for holes": {"bar": "missed, with an error in a change of 0.63 eV, where 0.5 was allowed and predicting no change gives 1.03", "least_change_taken_as_resolved": "0.65 eV"}}, "failed": {"barrier for electrons": "an error in a change of 1.63 eV, against a bar of 0.50 and 1.60 for predicting no change"}}, "known_limit": "Against 12 measured cases on GaN and SiC, ten of this method's conduction edges were within about 0.8 eV, as often high as low. MgO's was about 3 eV too low, and that of an oxide of Al and Ti 1.5 eV too high. So a change in the barrier for electrons between insulators was no better than predicting none.", "caveats": ["By our own rule, a cell is partly crystallised if its cations' strongest Bragg peak is over half a perfect crystal's. Glassy ones have 0.15 to 0.4 of it, and some lie between.", "The hybrid's gaps of these glasses can miss those of real films by about 2 eV either way. Silica's is 9.9 eV against a measured 8.9 (Afanas'ev and Stesmans, 2000), and MgO's barriers on GaN are 2.3 eV for holes and 0.1 for electrons, against a measured 1.2 and 2.8 (Supardan and colleagues, 2019)."], "quench_ps": 15.6, "partly_crystallised": false, "density_g_cm3": 3.211, "optical_permittivity_zz": 2.762, "gap_ev": {"r2scan": 3.825, "hse06": 5.009, "dielectric_dependent_pbe0": 6.895, "dielectric_dependent_pbe0_with_vibrations": 6.336}, "cations": {"Be": {"anions_around": 3.391, "median_bond_angstrom": 1.583}, "Ga": {"anions_around": 4.1, "median_bond_angstrom": 1.857}}, "largest_force_left_ev_angstrom": 0.044, "structure_from_learned_potential": {"lattice_angstrom": [[11.629, 0.0, 0.0], [0.0, 11.629, 0.0], [0.0, 0.0, 11.629]], "sites_fractional": [["Ga", 0.6251, 0.9392, 0.6594], ["Ga", 0.0989, 0.1921, 0.296], ["Be", 0.9038, 0.7053, 0.2814], ["Be", 0.6988, 0.0814, 0.2625], ["O", 0.1274, 0.1014, 0.1644], ["Be", 0.9114, 0.0272, 0.3153], ["Be", 0.4626, 0.3866, 0.1029], ["O", 0.3489, 0.0362, 0.1276], ["O", 0.4797, 0.2327, 0.3279], ["Be", 0.8829, 0.8655, 0.6945], ["O", 0.8468, 0.3739, 0.228], ["Be", 0.1347, 0.4234, 0.317], ["Be", 0.9455, 0.4926, 0.1905], ["O", 0.2987, 0.4894, 0.6692], ["O", 0.7766, 0.0001, 0.3364], ["Be", 0.2588, 0.1513, 0.4519], ["Be", 0.0965, 0.6389, 0.2963], ["O", 0.6563, 0.0316, 0.943], ["O", 0.4373, 0.6859, 0.6697], ["Be", 0.0182, 0.5064, 0.4217], ["O", 0.2236, 0.6885, 0.5965], ["O", 0.8867, 0.4648, 0.4255], ["Ga", 0.5762, 0.4977, 0.4621], ["O", 0.5938, 0.0748, 0.7372], ["Be", 0.7834, 0.6815, 0.7111], ["O", 0.6724, 0.616, 0.7584], ["O", 0.9879, 0.8058, 0.6028], ["Be", 0.1668, 0.704, 0.4663], ["Be", 0.8353, 0.1427, 0.9696], ["O", 0.3735, 0.9511, 0.9023], ["O", 0.5851, 0.8431, 0.783], ["O", 0.3445, 0.2844, 0.1363], ["Ga", 0.533, 0.9427, 0.8951], ["Be", 0.3243, 0.6185, 0.6469], ["O", 0.677, 0.4542, 0.5792], ["O", 0.0751, 0.5703, 0.7332], ["O", 0.2845, 0.2634, 0.5271], ["O", 0.0524, 0.5145, 0.2733], ["O", 0.3814, 0.764, 0.1315], ["Ga", 0.3708, 0.1596, 0.0336], ["O", 0.9968, 0.3997, 0.8562], ["O", 0.0392, 0.6369, 0.4589], ["O", 0.5103, 0.1856, 0.9697], ["Be", 0.442, 0.0219, 0.5162], ["O", 0.8665, 0.7685, 0.3962], ["O", 0.8287, 0.6588, 0.5868], ["Ga", 0.8101, 0.9024, 0.4518], ["Be", 0.0708, 0.9455, 0.7395], ["O", 0.2295, 0.9128, 0.268], ["O", 0.1523, 0.8413, 0.4577], ["Be", 0.6927, 0.0969, 0.8306], ["Be", 0.9256, 0.101, 0.7768], ["O", 0.1297, 0.3115, 0.0109], ["Ga", 0.5376, 0.6902, 0.7976], ["Be", 0.1645, 0.4764, 0.6832], ["Be", 0.0475, 0.8873, 0.5109], ["O", 0.492, 0.1414, 0.5416], ["O", 0.6564, 0.3518, 0.8375], ["O", 0.8514, 0.5912, 0.2336], ["Be", 0.8736, 0.7661, 0.9161], ["Be", 0.0271, 0.4008, 0.985], ["Be", 0.5905, 0.2593, 0.2627], ["O", 0.9683, 0.9565, 0.2096], ["Be", 0.8858, 0.9322, 0.0546], ["Ga", 0.4634, 0.7596, 0.5214], ["Be", 0.8354, 0.561, 0.0491], ["O", 0.468, 0.5217, 0.1373], ["Be", 0.736, 0.7515, 0.0786], ["O", 0.9381, 0.1621, 0.2875], ["O", 0.1547, 0.3265, 0.2371], ["O", 0.8509, 0.7673, 0.7841], ["Be", 0.4741, 0.143, 0.6801], ["O", 0.0493, 0.1598, 0.8439], ["O", 0.7656, 0.8798, 0.0849], ["Be", 0.8036, 0.4848, 0.3134], ["O", 0.8585, 0.4684, 0.7098], ["O", 0.2223, 0.6578, 0.3391], ["Be", 0.8366, 0.2516, 0.283], ["Be", 0.63, 0.1369, 0.0389], ["O", 0.5769, 0.3273, 0.1522], ["Be", 0.2599, 0.9066, 0.4155], ["O", 0.6247, 0.7055, 0.1408], ["Be", 0.32, 0.0552, 0.8361], ["O", 0.1213, 0.837, 0.8047], ["O", 0.0277, 0.7309, 0.2308], ["O", 0.8148, 0.68, 0.9972], ["Ga", 0.0196, 0.2838, 0.7508], ["O", 0.9609, 0.8495, 0.9742], ["O", 0.4876, 0.6598, 0.9445], ["O", 0.5168, 0.9113, 0.5487], ["O", 0.4455, 0.2716, 0.7306], ["Be", 0.0864, 0.8482, 0.939], ["Ga", 0.8246, 0.5056, 0.5579], ["Be", 0.1417, 0.2013, 0.93], ["O", 0.7107, 0.2113, 0.2973], ["O", 0.1327, 0.0085, 0.638], ["O", 0.7681, 0.9014, 0.6043], ["O", 0.916, 0.0663, 0.0379], ["Ga", 0.6166, 0.5559, 0.1853], ["Be", 0.2472, 0.0456, 0.2183], ["O", 0.9354, 0.187, 0.655], ["O", 0.9522, 0.4845, 0.0564], ["Be", 0.3668, 0.2259, 0.2634], ["Be", 0.2632, 0.0291, 0.6226], ["Be", 0.9986, 0.0699, 0.1384], ["Ga", 0.3245, 0.7569, 0.2754], ["O", 0.6638, 0.4903, 0.3257], ["O", 0.4789, 0.3771, 0.4994], ["O", 0.121, 0.3542, 0.6548], ["Be", 0.4851, 0.2463, 0.4595], ["Be", 0.6509, 0.9489, 0.0801], ["Ga", 0.3737, 0.3575, 0.6182], ["Ga", 0.1002, 0.7223, 0.6921], ["O", 0.2734, 0.146, 0.3156], ["O", 0.1207, 0.4169, 0.4449], ["Ga", 0.7313, 0.3487, 0.1073], ["O", 0.2643, 0.1476, 0.9161], ["Ga", 0.0951, 0.8646, 0.1889], ["O", 0.9442, 0.9745, 0.7406], ["Ga", 0.3339, 0.8962, 0.0511], ["Ga", 0.5107, 0.314, 0.8698], ["O", 0.8152, 0.137, 0.8388], ["Be", 0.9696, 0.4975, 0.7742], ["Be", 0.9289, 0.7086, 0.5071], ["Ga", 0.0182, 0.0987, 0.5597], ["O", 0.7164, 0.497, 0.0678], ["O", 0.3049, 0.0211, 0.4936], ["Be", 0.4622, 0.5424, 0.0025], ["O", 0.5385, 0.8753, 0.0374], ["Be", 0.5135, 0.7467, 0.0706], ["O", 0.3733, 0.8256, 0.4076], ["Be", 0.2061, 0.3108, 0.1183], ["O", 0.4407, 0.4166, 0.9642], ["Be", 0.1558, 0.316, 0.5244], ["O", 0.1112, 0.1807, 0.4593], ["O", 0.9619, 0.9851, 0.4594], ["O", 0.3546, 0.0627, 0.7093], ["O", 0.7453, 0.216, 0.0335], ["O", 0.6286, 0.0599, 0.1546], ["O", 0.1719, 0.8658, 0.0425], ["O", 0.519, 0.6396, 0.4444], ["Ga", 0.6979, 0.4588, 0.7414]]}, "structure_after_r2scan": {"lattice_angstrom": [[11.533, 0.04, -0.104], [0.04, 11.764, -0.06], [-0.104, -0.06, 11.533]], "sites_fractional": [["Ga", 0.6256, 0.9372, 0.6601], ["Ga", 0.0986, 0.1902, 0.2955], ["Be", 0.905, 0.7031, 0.2829], ["Be", 0.6964, 0.0834, 0.2643], ["O", 0.1268, 0.1002, 0.1631], ["Be", 0.9107, 0.0258, 0.3147], ["Be", 0.4633, 0.3907, 0.1033], ["O", 0.3505, 0.0374, 0.1283], ["O", 0.4816, 0.2333, 0.3273], ["Be", 0.8828, 0.867, 0.6951], ["O", 0.8465, 0.3727, 0.2278], ["Be", 0.1346, 0.4215, 0.3192], ["Be", 0.9438, 0.492, 0.1907], ["O", 0.3005, 0.4896, 0.6681], ["O", 0.7752, 0.0008, 0.3349], ["Be", 0.2599, 0.151, 0.4529], ["Be", 0.1007, 0.6363, 0.2864], ["O", 0.6555, 0.0305, 0.9437], ["O", 0.4394, 0.684, 0.6695], ["Be", 0.0203, 0.5093, 0.4243], ["O", 0.2252, 0.6884, 0.595], ["O", 0.8897, 0.4645, 0.4277], ["Ga", 0.5721, 0.4964, 0.4606], ["O", 0.5924, 0.072, 0.7369], ["Be", 0.784, 0.683, 0.7113], ["O", 0.6757, 0.6172, 0.7599], ["O", 0.988, 0.807, 0.6025], ["Be", 0.1657, 0.7046, 0.4643], ["Be", 0.835, 0.1423, 0.9699], ["O", 0.3709, 0.9534, 0.9012], ["O", 0.5851, 0.8425, 0.783], ["O", 0.3436, 0.2838, 0.1379], ["Ga", 0.531, 0.9429, 0.8934], ["Be", 0.3258, 0.617, 0.6452], ["O", 0.6758, 0.4576, 0.5792], ["O", 0.0769, 0.5706, 0.7302], ["O", 0.2849, 0.2627, 0.5276], ["O", 0.0552, 0.5136, 0.2715], ["O", 0.3841, 0.7648, 0.1313], ["Ga", 0.3721, 0.1598, 0.035], ["O", 0.0013, 0.4022, 0.8552], ["O", 0.0382, 0.6381, 0.4605], ["O", 0.5111, 0.1873, 0.9697], ["Be", 0.4416, 0.0193, 0.5139], ["O", 0.8662, 0.7697, 0.3954], ["O", 0.8279, 0.6598, 0.5861], ["Ga", 0.8083, 0.9027, 0.4495], ["Be", 0.0707, 0.9438, 0.7391], ["O", 0.2296, 0.9151, 0.268], ["O", 0.151, 0.8402, 0.4552], ["Be", 0.6909, 0.0941, 0.8311], ["Be", 0.9247, 0.1026, 0.7765], ["O", 0.1274, 0.3113, 0.0138], ["Ga", 0.5405, 0.691, 0.7995], ["Be", 0.1656, 0.4757, 0.6817], ["Be", 0.0463, 0.8861, 0.5092], ["O", 0.4917, 0.138, 0.5394], ["O", 0.6569, 0.36, 0.8429], ["O", 0.8515, 0.5889, 0.2378], ["Be", 0.8736, 0.7668, 0.9181], ["Be", 0.0264, 0.4005, 0.9856], ["Be", 0.5913, 0.2614, 0.2622], ["O", 0.9682, 0.9546, 0.2084], ["Be", 0.8868, 0.931, 0.0595], ["Ga", 0.4626, 0.7581, 0.5221], ["Be", 0.8325, 0.5602, 0.0437], ["O", 0.4685, 0.5242, 0.1384], ["Be", 0.7367, 0.7524, 0.0802], ["O", 0.937, 0.159, 0.2841], ["O", 0.1536, 0.3239, 0.2408], ["O", 0.851, 0.77, 0.7845], ["Be", 0.4738, 0.1423, 0.6796], ["O", 0.0455, 0.1635, 0.8452], ["O", 0.7652, 0.8793, 0.0862], ["Be", 0.8047, 0.4833, 0.3157], ["O", 0.86, 0.4692, 0.7101], ["O", 0.2237, 0.6577, 0.3364], ["Be", 0.8367, 0.2508, 0.2807], ["Be", 0.6302, 0.1367, 0.0389], ["O", 0.577, 0.3298, 0.152], ["Be", 0.258, 0.9057, 0.4125], ["O", 0.6265, 0.7075, 0.1428], ["Be", 0.3183, 0.0577, 0.836], ["O", 0.1207, 0.8361, 0.8052], ["O", 0.0275, 0.7289, 0.2272], ["O", 0.8146, 0.6804, 0.9975], ["Ga", 0.0186, 0.2851, 0.7493], ["O", 0.9622, 0.8474, 0.9786], ["O", 0.4887, 0.6591, 0.9455], ["O", 0.5159, 0.9093, 0.5483], ["O", 0.4482, 0.2704, 0.7306], ["Be", 0.0872, 0.8473, 0.9395], ["Ga", 0.8237, 0.508, 0.5578], ["Be", 0.14, 0.2028, 0.9315], ["O", 0.7113, 0.2118, 0.2987], ["O", 0.1324, 0.0077, 0.6394], ["O", 0.7685, 0.9015, 0.6031], ["O", 0.9142, 0.0636, 0.0375], ["Ga", 0.6192, 0.5597, 0.1868], ["Be", 0.2475, 0.045, 0.2177], ["O", 0.9336, 0.1865, 0.6535], ["O", 0.9485, 0.4835, 0.0554], ["Be", 0.3661, 0.2257, 0.2645], ["Be", 0.2628, 0.0279, 0.6221], ["Be", 0.9974, 0.0685, 0.1397], ["Ga", 0.3284, 0.7533, 0.275], ["O", 0.6647, 0.4918, 0.3276], ["O", 0.4807, 0.374, 0.5002], ["O", 0.122, 0.3536, 0.6559], ["Be", 0.4876, 0.2441, 0.4603], ["Be", 0.6504, 0.9499, 0.08], ["Ga", 0.3749, 0.3572, 0.6185], ["Ga", 0.1015, 0.7214, 0.6911], ["O", 0.2748, 0.1456, 0.3164], ["O", 0.1227, 0.419, 0.4481], ["Ga", 0.7303, 0.3511, 0.1034], ["O", 0.2631, 0.1495, 0.9165], ["Ga", 0.0954, 0.8618, 0.1878], ["O", 0.944, 0.9759, 0.742], ["Ga", 0.3368, 0.8978, 0.0518], ["Ga", 0.5119, 0.315, 0.8718], ["O", 0.8124, 0.137, 0.8377], ["Be", 0.9735, 0.4985, 0.7735], ["Be", 0.9277, 0.7096, 0.5074], ["Ga", 0.0182, 0.0986, 0.559], ["O", 0.7139, 0.4985, 0.0657], ["O", 0.3028, 0.0199, 0.4928], ["Be", 0.462, 0.5434, 0.0025], ["O", 0.5372, 0.8749, 0.0364], ["Be", 0.5145, 0.7474, 0.0703], ["O", 0.373, 0.8255, 0.4076], ["Be", 0.2054, 0.31, 0.1216], ["O", 0.4385, 0.4182, 0.9644], ["Be", 0.1555, 0.3153, 0.5249], ["O", 0.1098, 0.1815, 0.4601], ["O", 0.9619, 0.9846, 0.4578], ["O", 0.3545, 0.0654, 0.7095], ["O", 0.7451, 0.2157, 0.035], ["O", 0.6259, 0.061, 0.1542], ["O", 0.1747, 0.8642, 0.0431], ["O", 0.5095, 0.6354, 0.4418], ["Ga", 0.6992, 0.4604, 0.7423]]}, "run_times": ["r²SCAN and HSE06 on the channel's crystal in our DFT code (4 atoms): 11 s on 16 vCPUs (Intel Xeon).", "melt, quench and vibrations of the glass with PET-MAD, 6 runs (142 atoms): 1,276 to 2,958 s each on 4 vCPUs (AMD EPYC, Intel Xeon).", "r²SCAN relaxation of the glass in our DFT code, 6 runs (142 atoms): 144 to 453 s each on 16 vCPUs (AMD EPYC).", "levels of the glass in our DFT code, once with HSE06 and twice with dielectric-dependent PBE0, 6 runs (142 atoms): 230 to 778 s each on 16 vCPUs (AMD EPYC, Intel Xeon).", "melt and quench of the insulator on the channel with PET-MAD, 10 runs (321 atoms): 664 to 4,198 s each on 16 vCPUs (AMD EPYC, Intel Xeon).", "r²SCAN relaxation of the stack in our DFT code, 10 runs (411 atoms): 294 to 459 s each on 16 vCPUs (AMD EPYC, Intel Xeon)."]}